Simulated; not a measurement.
{"formula": "Zn(NH3)2(NH2)Br", "space_group": "P2_1/c", "property": "refractive index and optical absorption", "method": {"name": "r²SCAN+rVV10 by independent particles, moved to HSE06's gap, without excitons, local fields, phonons or spin–orbit coupling", "program": "dft", "known_error": "In our tests on 54 crystals with direct gaps over 1.2 eV, it missed the refractive index measured below the gap by 3% on average, while Abbe numbers were about a quarter too high, and absorption near the edge was often only half the measured."}, "notes": ["Local fields would lower the index and the absorption most for light polarised perpendicular to its chains.", "The onsets rest on HSE06's gap, which is too narrow in such halides, and leave out excitons, which lower a real edge and so take back part of that error. In our tests on five, that gap lay from 1.5 eV under the measured edge of absorption to 0.3 above it.", "The remaining notes are on the crystal's structure and ground state.", "The gap in r²SCAN+rVV10 is typically 20 to 30% too narrow, by our tests."], "structure": {"cell": {"a": 7.367, "b": 5.92, "c": 14.225, "beta": 119.25}, "sites": [["Zn", "4e", 0.1173, 0.1377, 0.2794], ["N", "4e", 0.1491, 0.6981, 0.7864], ["N", "4e", 0.2824, 0.2417, 0.4372], ["N", "4e", 0.2781, 0.246, 0.2034], ["H", "4e", 0.232, 0.7417, 0.7492], ["H", "4e", 0.2315, 0.1148, 0.9568], ["H", "4e", 0.2358, 0.7434, 0.8652], ["H", "4e", 0.2272, 0.109, 0.6592], ["H", "4e", 0.2769, 0.1151, 0.4847], ["H", "4e", 0.2692, 0.1212, 0.1516], ["H", "4e", 0.4346, 0.2349, 0.9574], ["H", "4e", 0.4313, 0.2327, 0.7591], ["Br", "4e", 0.234, 0.7534, 0.058]], "relaxed_in": "r²SCAN+rVV10", "starting_structure": "a calculated one from the Open Quantum Materials Database"}, "values": {"refractive_index_at_long_wavelengths": 1.64, "electronic_permittivity": 2.7, "refractive_index_at_589_nm": 1.66, "refractive_index_at_589_nm_by_polarisation": {"perpendicular to the bc plane": 1.64, "along c": 1.67, "along b": 1.68}, "birefringence_at_long_wavelengths": 0.038, "birefringence_at_589_nm": 0.041, "abbe_number": 42, "onset_of_direct_absorption_at_1_per_μm_eV": 5.25, "onset_above_band_gap_eV": 0.09, "onset_of_direct_absorption_at_10_per_μm_eV": 6.12, "direct_absorption_at_589_nm_per_μm": 0, "efficiency_of_an_ideal_solar_cell_0.5_μm_thick_by_direct_absorption_percent": 0.0}, "ground_state": {"method": "r²SCAN+rVV10", "program": "dft", "energy_above_hull_meV_per_atom": 0, "magnetic_order": "none"}, "notes_on_the_results": {"notes": ["Every transition is moved up by 1.04 eV, which makes the least direct gap 5.16 eV, as in HSE06. That is also its band gap.", "The transition across r²SCAN+rVV10's least direct gap, at Γ, is allowed: its Kane energy 2|p|²/m is 1.46 eV, as a mean over polarisations.", "Some polarisation reaches 1 per μm at 5.17 eV, and at 5.63 eV all of them do, a spread of 0.46 eV. The first polarisation lies along b and the last along c, 90° apart.", "Up to 12 eV, the mean ε₂, smoothed by 0.1 eV, has peaks of 3.4 at 8.8 eV and 3.2 at 10.5 eV."]}, "run_times": {"this_property": ["HSE06 single point with band energies (52 atoms, 12 k-points, bands at 7 k-points): 24 s on 16 vCPUs (AMD EPYC).", "r²SCAN+rVV10 single point with independent-particle optics (52 atoms, 36 k-points, 18-point k-mesh for the optics, 213 bands, k·p interpolation between the k-points): 59 s on 16 vCPUs (Intel Xeon).", "r²SCAN+rVV10 single point with independent-particle optics (52 atoms, 36 k-points, 1 k-point for the optics, 80 empty bands): 15 s on 16 vCPUs (AMD EPYC).", "Together these used 26 vCPU-minutes."]}}